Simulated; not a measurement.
{"formula": "La2Ag3ZnGa4", "space_group": "P-4m2", "property": "relaxed structure and formation energy", "method": {"name": "r²SCAN", "program": "dft", "known_error": "On alloys and other crystals with few anions or none in our tests, it missed measured formation enthalpies by 0.05 eV per atom and volumes by 1.5% on average. Its competing phases and elements may have used any of our builds. Put on one zero, their energies agreed within 0.13 meV per atom in nine of ten, but about one magnetic run in fifty ended in another state."}, "notes": ["A learned potential took the relaxation's first steps, and DFT finished it. No distortion of lower symmetry was looked for, except any that an order of spins or orbitals brings, so the crystal may be unstable against one.", "The hull is built from a list of measured and predicted phases of these elements, in the same method. Most of those were relaxed by a learned potential and then loosely by DFT, which in a few left the potential's cell as it was.", "In our tests the cohesive energies of 22 transition metals missed by 0.4 eV per atom on average, and a compound carries its elements' errors in proportion.", "The states at the Fermi level are averaged over about 0.1 eV.", "A label such as Ag1 counts that element's sites, in the structure's order.", "The formation energy is relative to double hcp La, fcc Ag, hcp Zn and α-Ga.", "Our list of phases has no other structure of this formula, so none was compared."], "values": {"formation_energy_eV_per_atom": -0.454, "energy_above_hull_meV_per_atom": 63, "cohesive_energy_eV_per_atom": 3.38, "band_gap_eV": 0.0, "states_at_fermi_level_per_eV_per_atom": 0.46, "unenhanced_sommerfeld_coefficient_mJ_per_K2_per_mol_of_atoms": 1.09, "density_g_per_cm3": 7.54, "volume_Å3_per_atom": 20.83, "magnetic_order": "none", "dimensions_of_bonding": 3, "is_polar": false, "nearest_neighbours_Å": {"Ag–Ga": 2.55, "Zn–Ga": 2.61, "La–Ga": 3.36}, "neighbours": {"La": "8 Ga (4 at 3.36 and 4 at 3.49 Å), 6 Ag (4 at 3.37 and 2 at 3.45 Å) and 2 Zn at 3.45 Å", "Ag1": "4 Ga at 2.61 Å, 4 Zn at 3.12 Å and 4 La at 3.45 Å [distorted cuboctahedron]", "Ag2": "5 Ga (1 at 2.55 and 4 at 2.62 Å) and 4 La at 3.37 Å", "Zn": "4 Ga at 2.61 Å, 4 Ag at 3.12 Å and 4 La at 3.45 Å [distorted cuboctahedron]", "Ga1 and Ga2": "4 Ag at 2.62 Å, 4 Ga at 3.12 Å and 4 La at 3.49 Å [distorted cuboctahedron]", "Ga3": "3 Ag (1 at 2.55 and 2 at 2.61 Å), 2 Zn at 2.61 Å and 4 La at 3.36 Å"}, "lowest_mixture_of_other_formulas": [{"formula": "LaGa2", "space_group": "P6/mmm", "share_of_atoms": 0.45, "formation_energy_eV_per_atom": -0.819, "structure_is_from": "the Materials Project"}, {"formula": "Ag", "share_of_atoms": 0.3}, {"formula": "LaZn2Ga2", "space_group": "I4/mmm", "share_of_atoms": 0.25, "formation_energy_eV_per_atom": -0.59, "structure_is_from": "Alexandria"}], "energy_above_that_mixture_meV_per_atom": 63}, "structure": {"cell": {"a": 4.407, "c": 10.725}, "sites": [["La", "2g", 0, 0.5, 0.2473], ["Ag", "1a", 0, 0, 0], ["Ag", "2g", 0, 0.5, 0.632], ["Zn", "1b", 0.5, 0.5, 0], ["Ga", "1c", 0.5, 0.5, 0.5], ["Ga", "1d", 0, 0, 0.5], ["Ga", "2g", 0, 0.5, 0.8695]], "relaxed_in": "r²SCAN", "before_relaxation": {"source": "a calculated one from the Alexandria database", "space_group": "P-4m2", "cell": {"a": 4.448, "c": 10.755}, "sites": [["La", "2g", 0, 0.5, 0.2451], ["Ag", "1a", 0, 0, 0], ["Ag", "2g", 0, 0.5, 0.6323], ["Zn", "1b", 0.5, 0.5, 0], ["Ga", "1c", 0.5, 0.5, 0.5], ["Ga", "1d", 0, 0, 0.5], ["Ga", "2g", 0, 0.5, 0.8692]]}}, "notes_on_the_results": {"notes": ["No lower state came from starting with parallel or opposed spins."]}, "run_times": {"relaxation_and_ground_state": ["The learned potential PET-MAD, first guess at the structure, which DFT may not use (10 atoms): 12 s on 4 vCPUs (AMD EPYC).", "r²SCAN single point, 9 runs: from 14 s (10 atoms, 144 k-points, light settings) to 53 s (20 atoms, 72 k-points, spin-polarised, light settings) on 4 vCPUs (AMD EPYC), summing to 4.4 min.", "r²SCAN single point, 2 runs (20 atoms, 72 k-points, spin-polarised, light settings): 25 to 26 s each on 16 vCPUs (AMD EPYC).", "r²SCAN relaxation, 2 runs (10 atoms): 11 s (196 k-points, 5 steps) and 17 s (432 k-points, 4 steps) on 16 vCPUs (AMD EPYC).", "r²SCAN single point with band energies (10 atoms, 256 k-points, bands at 121 k-points): 11 s on 16 vCPUs (AMD EPYC).", "Together these used 42 vCPU-minutes."]}}